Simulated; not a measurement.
{"formula": "Fr2Am3O6", "space_group": "C2/m", "property": "relaxed structure and formation energy", "method": {"name": "r²SCAN", "program": "dft", "known_error": "On compounds of Pa to Cm in our tests, with or without rVV10, it missed over 50 measured formation enthalpies by 0.07 to 0.08 eV per atom and 147 volumes by 2.2% on average."}, "notes": ["DFT took every step of the relaxation. No distortion of lower symmetry was looked for, except any that an order of spins or orbitals brings, so the crystal may be unstable against one.", "The values with spin–orbit coupling rest on a further run, with no atom moved and the spins started along c. All the others leave it out. With Pa to Cm we haven't tested the coupling's effect on the formation energy against measurement, and it can differ much between functionals and between programs.", "The hull is built from a list of measured and predicted phases of these elements, in the same method. Most of those were relaxed by a learned potential and then loosely by DFT, which in a few left the potential's cell as it was.", "The density takes Am's mass number as 243.", "The states at the Fermi level are averaged over about 0.1 eV.", "A label such as Am1 counts that element's sites, in the structure's order.", "Our list of phases has no other structure of this formula, so none was compared.", "Nearly all the compounds of Am and Fr from which the hull is built are copies of like elements' compounds, so a missing competing phase is likelier than usual.", "A partly filled 5f shell has several states in r²SCAN, and a calculation can end in one that is up to 0.1 eV per atom above the lowest, with another gap and another ranking of the magnetic orders. In our tests, r²SCAN's volumes for metals with moments on americium ran from 4 to 15% too large. In our tests against measurement, r²SCAN bound trivalent americium too weakly, by about 0.8 eV for each Am atom, and tetravalent by 0.4. So it can make americium divalent where it really isn't.", "The moments on americium are the spins alone, without the orbital moment. In trivalent americium, the usual kind, the orbital moment cancels the spin, so americium may really have no moment.", "Francium and americium have no stable isotopes, so this crystal is radioactive.", "DFT can miss strong correlation in the 5f bands of americium, so the real states at the Fermi level may be quite different.", "Without a U, r²SCAN can turn an insulating oxide or halide with moments into a metal.", "r²SCAN can give a metal moments that are too large, or that the real one lacks, and can choose the wrong order."], "caution": "Some of these results are doubtful; see the notes after them.", "values": {"formation_energy_eV_per_atom": -2.645, "energy_above_hull_meV_per_atom": 0, "band_gap_eV": 0.0, "states_at_fermi_level_per_eV_per_atom": 0.33, "unenhanced_sommerfeld_coefficient_mJ_per_K2_per_mol_of_atoms": 0.77, "density_g_per_cm3": 8.85, "volume_Å3_per_atom": 21.68, "magnetic_order": "ferromagnetic", "kind_of_order_is_decided_in_this_method": false, "net_moment_μB_per_formula_unit": 17.0, "formation_energy_with_spin_orbit_eV_per_atom": -2.722, "band_gap_with_spin_orbit_eV": 0.0, "states_at_fermi_level_with_spin_orbit_per_eV_per_atom": 0.27, "dimensions_of_bonding": 3, "is_polar": false, "nearest_neighbours_Å": {"Am–O": 2.3, "Fr–O": 3.22}, "neighbours": {"Fr": "6 O (4 at 3.22 and 2 at 3.23 Å)", "Am1": "6 O (2 at 2.30 and 4 at 2.35 Å) [AmO₆ octahedron, angles 78 to 102°]", "Am2": "6 O (2 at 2.32, 2 at 2.34 and 2 at 2.35 Å) [AmO₆ octahedron, angles 78 to 103°]", "O1": "3 Am (1 at 2.30 and 2 at 2.34 Å) and 2 Fr at 3.23 Å", "O2": "3 Am (1 at 2.32 and 2 at 2.35 Å) and 2 Fr at 3.22 Å"}, "shortest_distances_of_other_pairs_Å": {"Am–Am": 3.58, "Fr–Fr": 3.61}, "lowest_mixture_of_other_formulas": [{"formula": "FrAmO2", "space_group": "P6_3/mmc", "share_of_atoms": 0.436, "formation_energy_eV_per_atom": -2.424, "structure_is_by_analogy": true}, {"formula": "Am7O12", "space_group": "R-3", "share_of_atoms": 0.345, "formation_energy_eV_per_atom": -3.207, "structure_is_by_analogy": true}, {"formula": "Fr2AmO3", "space_group": "Cmc2_1", "share_of_atoms": 0.218, "formation_energy_eV_per_atom": -2.137, "structure_is_by_analogy": true}], "energy_above_that_mixture_meV_per_atom": -13}, "structure": {"cell": {"a": 6.246, "b": 10.822, "c": 7.354, "beta": 106.37}, "sites": [["Fr", "4g", 0, 0.1668, 0], ["Am", "2c", 0, 0, 0.5], ["Am", "4h", 0, 0.3344, 0.5], ["O", "4i", 0.2784, 0, 0.3508], ["O", "8j", 0.2138, 0.1691, 0.6495]], "relaxed_in": "r²SCAN", "before_relaxation": {"source": "a guess, made by putting other elements into another crystal's structure, with its cell estimated from like compounds, by learned potentials and a fit to DFT's volumes", "space_group": "C2/m", "cell": {"a": 6.178, "b": 10.695, "c": 7.306, "beta": 106.22}, "sites": [["Fr", "4g", 0, 0.167, 0], ["Am", "2c", 0, 0, 0.5], ["Am", "4h", 0, 0.3348, 0.5], ["O", "4i", 0.2761, 0, 0.3459], ["O", "8j", 0.2141, 0.1699, 0.653]]}}, "notes_on_the_results": {"notes": ["Through its 6 O, each Am shares edges with 6 Am. That count leaves out Fr.", "The formation energy is relative to bcc Fr (a calculated form, as the solid has never been made), distorted double hcp Am (antiferromagnetic in r²SCAN, unlike the real metal) and O₂ molecules.", "The relaxed crystal is itself among the listed phases, one built by analogy with a form of Cs₂Pu₃O₆.", "The magnetic order is undecided, since the lowest states are too close to rank with confidence."]}, "run_times": {"relaxation_and_ground_state": ["r²SCAN single point, 7 runs (11 atoms, spin-polarised): from 66 s (45 k-points) to 2.3 min (80 k-points, light settings) on 4 vCPUs (Intel Xeon), summing to 11 min.", "r²SCAN single point, 14 runs (spin-polarised): from 9 s (22 atoms, 40 k-points, light settings) to 1.7 min (22 atoms, 192 k-points) on 16 vCPUs, summing to 11 min.", "r²SCAN relaxation, 3 runs (spin-polarised): from 3.6 min (11 atoms, 384 k-points, 5 steps) to 8.4 min (22 atoms, 192 k-points, 5 steps) on 16 vCPUs (Intel Xeon), summing to 16 min.", "r²SCAN single point with band energies, 2 runs (11 atoms, 384 k-points, spin-polarised): 63 s (bands at 257 k-points) and 72 s (bands at 29 k-points) on 16 vCPUs.", "r²SCAN single point with density of states (11 atoms, 80 k-points, 640-point k-mesh for the density of states, spin-polarised): 30 s on 16 vCPUs (AMD EPYC).", "r²SCAN+SOC single point with density of states (11 atoms, 80 k-points, 640-point k-mesh for the density of states): 8.3 min on 16 vCPUs (Intel Xeon).", "Together these used 11 vCPU-hours."]}}